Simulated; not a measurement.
{"formula": "WRu2", "space_group": "C2/m", "property": "Bader charges", "method": {"name": "r²SCAN, with Bader's analysis of the density", "program": "our DFT code", "known_error": "In our tests on over 100 crystals, our DFT code's and VASP's mean charges of an element differed by 0.01 e in the median, and by about 0.3 e at most, in perchlorates, where our DFT code's match a calculation with all the electrons."}, "notes": ["Sites are numbered by element in the order of the structure's list, and are given only where an element's atoms differ by 0.05 e or more.", "A Bader charge is not an oxidation state: in a salt it's usually smaller, and in an alloy it also counts how the atoms share the space.", "Our own script averages the atoms' charges, and gives any maximum of the density on a bond between two like atoms of a non-metal or metalloid to those atoms.", "Electrons between the atoms, as in an electride, count as an atom's unless the density has a maximum there.", "The values leave out spin–orbit coupling."], "structure": {"cell": {"a": 9.983, "b": 2.747, "c": 6.497, "beta": 105.03}, "sites": [["W", "4i", 0.186, 0, 0.1522], ["Ru", "4i", 0.1369, 0, 0.5272], ["Ru", "4i", 0.466, 0, 0.1939]], "relaxed_in": "r²SCAN", "starting_structure": "a calculated one from the Alexandria database"}, "values": {"mean_charges_e": {"W": 0.65, "Ru": -0.33}, "charges_of_unlike_sites_e": {"Ru1": -0.25, "Ru2": -0.4}, "mean_basin_volumes_Å3": {"W": 14.0, "Ru": 14.5}}, "ground_state": {"method": "r²SCAN", "program": "our DFT code", "energy_above_hull_meV_per_atom": 62, "magnetic_order": "none"}, "run_times": {"this_property": ["Our DFT code, r²SCAN single point with Bader charges (6 atoms, 1,120 k-points): 48 s on 4 vCPUs (AMD EPYC)."]}}